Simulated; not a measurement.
{"material": "amorphous SiO₂/largely crystalline HfO₂ with an oxide layer of 50% B and 50% Ra", "family": "dipole layers between amorphous silica and largely crystalline hafnia", "design": {"dopant": "Ra", "codopant": "B", "share": 50}, "added_cations_1e14_per_cm2": {"B": 3.63, "Ra": 3.63}, "method": "Learned potentials made this structure. NEP89 quenched the two films, and PET-MAD relaxed them, and then, with every mass set to 25 u, melted the middle of the stack at 5000 K, held it at 3200 K for 4.5 ps, cooled it to 1400 K in 9 ps and then to 100 K, and relaxed it. r²SCAN at 500 eV (PAW, Γ point, dipole correction) then relaxed it for up to 12 steps, towards 0.12 eV/Å. Atoms tagged 0 stayed where the potentials put them, and those tagged 2 moved as one body. The undoped stacks' and crystalline oxides' values were calculated beforehand in the DFT code, with the same PAW files. A threshold shift is the vacuum step of a blank, which is the same stack with a layer of HfO₂, less this stack's.", "check_against_measurements": "This method missed its check: for six elements, differences between mean shifts were 0.32 V off, where 0.25 was allowed and predicting no change gives 0.44. That supports a large change's direction, and not its size. The other quantities are unchecked. No measured shift was compared for B. No measured shift was compared for Ra.", "limits": "There is no silicon channel, gate metal or fixed charge, and the layer was put at the interface by hand. The potentials have no explicit long-range electrostatics. PET-MAD's energies favour large dipoles more than r²SCAN's do, so it probably exaggerates differences between layers. The slab's free faces can set its gap. The melt's height is fixed by an assumed volume for each oxide, which the added thickness mostly repeats.", "note": "This is one small glass. Its step scatters from glass to glass by 0.6 to 1.2 V, depending on the layer, so only the mean of many is a prediction. A state's shares are as the DFT code divides it among the atoms, and another division would give other shares.", "zero_of_the_shifts": "The blank only adds HfO₂ to HfO₂, which should shift nothing, yet its vacuum step lies 0.26 ± 0.05 V from that of the stack with no layer, for an unknown cause. So the zero of these shifts is unsure by about that much, and those from the blank were mostly more negative than the measured ones.", "threshold_shift_of_all_cells_V": {"mean": -0.933, "standard_error": 0.08, "cells": 128, "mean_from_the_stack_with_no_layer": -0.669}, "r2SCAN": {"vacuum_step_hafnia_less_silica_eV": -0.138, "slab_gap_eV": 4.088, "highest_filled_state_shares": {"Si": 0.0, "O": 0.94, "Hf": 0.03, "B": 0.02, "Ra": 0.01}, "lowest_empty_state_shares": {"Si": 0.16, "O": 0.67, "Hf": 0.02, "B": 0.05, "Ra": 0.1}, "threshold_shift_V": -1.462, "largest_force_left_eV_per_angstrom": 1.585, "dopants": {"B": {"effective_coordination_number": 2.93, "oxygen_bond_angstrom": 1.376, "share_of_its_oxygens_on_Si": 0.08, "share_of_its_oxygens_on_Hf": 0.67}, "Ra": {"effective_coordination_number": 6.29, "oxygen_bond_angstrom": 2.817, "share_of_its_oxygens_on_Si": 0.18, "share_of_its_oxygens_on_Hf": 0.68}}, "Si_O_Si_bridges": 47, "oxygens_on_one_Si": 2, "O_O_bonds": 0}, "structure_from_the_learned_potentials": {"cell_angstrom": [10.5, 10.5, 29.0], "elements": "Si Si Si Si O Si O O O O O O O O Si O Si O O O O Si Si O Si O Si Si O Si O Si O O Si O O Si Si O Si O O O Si O Si O O O O O O O O Si O O O Si O O O O O O Si O O O Si O O O O Hf Hf Hf O O Hf O Hf O Hf O O Hf O O Hf Hf O O Hf Hf O O Hf Hf O O O O Hf O O Hf O Hf O O Hf O O O O O O O Hf O O O O Hf Hf O O O O O Hf Hf O O O O O O O O Hf Hf O O O O B Ra B O O O O O Ra Ra O B B Ra", "tags": "101101010100101010011001100100000010100100011100110111110010110101011110122222222111122111122121111111221112212121212212111211212211122212122222111111111111111111", "positions_angstrom": [[5.15, 9.952, 11.567], [0.029, 0.477, 6.107], [3.776, 2.011, 11.665], [1.371, 1.14, 9.783], [0.359, 4.674, 5.468], [9.257, 2.517, 10.845], [9.82, 3.483, 7.49], [8.62, 1.194, 11.599], [0.684, 6.24, 7.677], [6.747, 9.739, 11.759], [0.181, 1.954, 5.456], [3.672, 9.9, 7.759], [10.116, 7.608, 9.934], [10.15, 7.222, 5.479], [4.377, 3.894, 9.423], [7.643, 7.976, 5.557], [10.279, 6.252, 9.014], [6.54, 6.491, 7.355], [8.519, 3.264, 5.187], [4.882, 10.24, 10.005], [1.274, 8.304, 11.951], [5.299, 6.483, 8.367], [2.772, 0.63, 7.158], [3.369, 2.862, 12.947], [8.243, 10.128, 11.229], [7.267, 3.893, 7.409], [9.726, 9.904, 8.628], [1.953, 5.132, 10.91], [4.418, 3.445, 7.858], [9.18, 8.419, 5.983], [9.658, 9.838, 5.308], [4.358, 3.107, 6.288], [4.987, 6.878, 5.276], [2.139, 1.494, 8.386], [10.154, 4.889, 12.69], [1.559, 10.446, 6.315], [4.082, 8.748, 12.035], [0.732, 6.16, 6.047], [6.57, 6.749, 5.766], [5.224, 7.959, 8.996], [3.713, 6.039, 5.939], [9.44, 8.628, 7.602], [3.912, 6.239, 7.543], [4.745, 2.721, 10.509], [4.138, 9.15, 9.078], [5.884, 6.748, 13.375], [8.556, 4.02, 8.364], [9.779, 0.637, 7.552], [4.68, 0.783, 12.354], [9.821, 6.457, 12.329], [2.232, 6.563, 5.546], [0.226, 2.193, 10.248], [5.301, 5.261, 9.469], [9.251, 9.066, 11.952], [8.323, 3.071, 9.648], [10.242, 7.845, 11.561], [7.074, 5.351, 5.116], [8.817, 5.601, 8.687], [3.556, 7.022, 14.263], [9.993, 3.36, 5.879], [0.605, 5.324, 10.05], [2.504, 1.198, 10.956], [3.708, 4.437, 5.591], [0.572, 10.206, 9.547], [3.584, 1.677, 6.199], [1.271, 4.669, 12.348], [7.146, 3.866, 5.785], [2.86, 4.194, 9.979], [2.807, 8.566, 9.804], [8.437, 9.998, 9.622], [2.757, 8.03, 11.328], [5.812, 2.971, 5.554], [0.818, 2.838, 20.079], [0.832, 6.679, 23.831], [7.836, 6.678, 23.824], [4.335, 0.06, 22.353], [6.085, 2.724, 23.454], [7.835, 0.062, 22.355], [6.085, 4.195, 22.061], [9.587, 6.723, 21.868], [9.584, 2.724, 23.46], [3.938, 8.076, 19.427], [4.534, 9.695, 18.447], [7.842, 5.578, 20.199], [0.758, 9.631, 18.375], [6.086, 6.722, 21.868], [9.586, 4.195, 22.07], [0.776, 4.158, 18.457], [2.634, 0.076, 18.162], [4.358, 0.41, 20.179], [0.341, 6.915, 16.98], [7.836, 5.31, 22.351], [7.831, 3.872, 23.881], [0.842, 5.488, 20.24], [0.835, 5.312, 22.356], [7.901, 4.392, 18.418], [9.633, 6.56, 15.461], [6.223, 0.42, 18.335], [9.554, 7.014, 19.856], [2.511, 1.672, 19.56], [9.623, 5.723, 18.316], [4.394, 3.204, 16.513], [2.582, 1.475, 21.871], [2.584, 9.448, 22.07], [9.592, 1.738, 19.774], [1.993, 2.717, 17.896], [7.845, 2.913, 19.965], [0.833, 0.062, 22.357], [6.087, 1.472, 21.871], [6.064, 6.833, 19.697], [2.581, 6.726, 21.873], [0.934, 8.025, 19.61], [4.335, 5.31, 22.352], [7.459, 9.655, 16.406], [4.337, 6.677, 23.827], [1.98, 5.905, 17.943], [9.584, 9.446, 22.065], [4.336, 3.869, 23.879], [4.988, 9.652, 16.385], [6.086, 9.444, 22.064], [6.169, 1.78, 19.771], [7.893, 0.351, 20.21], [9.505, 8.257, 18.009], [0.834, 1.429, 23.832], [7.892, 8.118, 20.036], [7.848, 9.553, 18.545], [2.585, 2.724, 23.457], [6.392, 3.041, 17.882], [7.833, 9.12, 23.881], [0.832, 9.122, 23.882], [0.862, 0.321, 20.132], [1.33, 8.598, 16.745], [2.604, 6.636, 19.763], [2.584, 7.974, 23.458], [4.336, 9.119, 23.881], [0.835, 3.872, 23.884], [6.446, 5.765, 18.066], [7.835, 1.429, 23.83], [6.147, 8.372, 18.359], [4.334, 1.427, 23.826], [2.585, 4.196, 22.068], [9.584, 1.475, 21.874], [6.085, 7.972, 23.454], [9.584, 7.973, 23.454], [9.589, 0.351, 18.182], [9.554, 3.066, 18.148], [8.413, 4.558, 16.207], [9.818, 4.491, 14.211], [9.646, 5.062, 15.57], [7.044, 6.997, 15.768], [4.987, 3.042, 17.687], [6.211, 0.801, 15.199], [4.349, 5.629, 20.206], [9.329, 3.735, 11.903], [0.405, 4.782, 16.325], [2.888, 6.411, 11.298], [3.623, 0.975, 15.094], [8.498, 1.959, 15.613], [4.406, 2.658, 18.944], [4.691, 6.947, 13.713], [6.244, 10.217, 16.01], [2.756, 4.61, 14.904]]}, "structure_after_r2SCAN": {"cell_angstrom": [10.5, 10.5, 29.0], "elements": "Si Si Si Si O Si O O O O O O O O Si O Si O O O O Si Si O Si O Si Si O Si O Si O O Si O O Si Si O Si O O O Si O Si O O O O O O O O Si O O O Si O O O O O O Si O O O Si O O O O Hf Hf Hf O O Hf O Hf O Hf O O Hf O O Hf Hf O O Hf Hf O O Hf Hf O O O O Hf O O Hf O Hf O O Hf O O O O O O O Hf O O O O Hf Hf O O O O O Hf Hf O O O O O O O O Hf Hf O O O O B Ra B O O O O O Ra Ra O B B Ra", "tags": "101101010100101010011001100100000010100100011100110111110010110101011110122222222111122111122121111111221112212121212212111211212211122212122222111111111111111111", "positions_angstrom": [[5.217, 9.946, 11.548], [0.029, 0.477, 6.107], [3.84, 1.998, 11.626], [1.394, 1.138, 9.791], [0.359, 4.674, 5.468], [9.327, 2.555, 10.888], [9.82, 3.483, 7.49], [8.679, 1.202, 11.557], [0.684, 6.24, 7.677], [6.81, 9.712, 11.753], [0.181, 1.954, 5.456], [3.672, 9.9, 7.759], [10.17, 7.642, 9.884], [10.15, 7.222, 5.479], [4.428, 3.888, 9.412], [7.643, 7.976, 5.557], [10.286, 6.252, 9.016], [6.54, 6.491, 7.355], [8.519, 3.264, 5.187], [4.973, 10.243, 9.977], [1.352, 8.313, 11.915], [5.299, 6.483, 8.367], [2.772, 0.63, 7.158], [3.476, 2.907, 12.856], [8.295, 10.141, 11.231], [7.267, 3.893, 7.409], [9.726, 9.904, 8.628], [2.039, 5.156, 10.83], [4.418, 3.445, 7.858], [9.18, 8.419, 5.983], [9.658, 9.838, 5.308], [4.358, 3.107, 6.288], [4.987, 6.878, 5.276], [2.139, 1.494, 8.386], [10.374, 4.942, 12.654], [1.559, 10.446, 6.315], [4.181, 8.716, 11.99], [0.732, 6.16, 6.047], [6.57, 6.749, 5.766], [5.228, 7.957, 8.984], [3.713, 6.039, 5.939], [9.44, 8.628, 7.602], [3.912, 6.239, 7.543], [4.803, 2.697, 10.452], [4.176, 9.177, 9.078], [5.174, 7.184, 14.345], [8.556, 4.02, 8.364], [9.779, 0.637, 7.552], [4.733, 0.769, 12.311], [9.906, 6.456, 12.2], [2.232, 6.563, 5.546], [0.27, 2.214, 10.236], [5.355, 5.255, 9.453], [9.325, 9.079, 11.931], [8.375, 3.148, 9.71], [10.328, 7.871, 11.518], [7.074, 5.351, 5.116], [8.817, 5.601, 8.687], [2.726, 7.528, 14.662], [9.993, 3.36, 5.879], [0.655, 5.33, 10.009], [2.557, 1.18, 10.922], [3.708, 4.437, 5.591], [0.571, 10.216, 9.54], [3.584, 1.677, 6.199], [1.446, 4.7, 12.266], [7.146, 3.866, 5.785], [2.909, 4.205, 9.893], [2.833, 8.639, 9.794], [8.441, 9.983, 9.615], [2.834, 8.046, 11.299], [5.812, 2.971, 5.554], [1.815, 3.522, 19.788], [1.815, 7.372, 23.573], [8.818, 7.372, 23.566], [5.318, 0.753, 22.095], [7.067, 3.418, 23.196], [8.818, 0.755, 22.097], [7.068, 4.888, 21.803], [10.57, 7.417, 21.61], [10.567, 3.417, 23.202], [4.914, 8.72, 19.244], [5.497, 10.325, 18.257], [8.83, 6.291, 19.969], [1.678, 10.274, 18.122], [7.069, 7.416, 21.61], [10.568, 4.889, 21.812], [1.671, 4.85, 18.185], [3.6, 0.728, 17.927], [5.344, 1.079, 19.946], [1.279, 7.575, 16.505], [8.818, 6.003, 22.092], [8.814, 4.565, 23.623], [1.822, 6.16, 19.982], [1.818, 6.005, 22.098], [8.83, 5.085, 18.236], [10.329, 7.1, 15.214], [7.168, 1.062, 18.061], [10.547, 7.703, 19.572], [3.462, 2.36, 19.261], [10.599, 6.414, 18.054], [5.448, 3.576, 16.208], [3.564, 2.169, 21.613], [3.566, 10.141, 21.812], [10.55, 2.403, 19.513], [2.932, 3.422, 17.545], [8.8, 3.579, 19.779], [1.816, 0.755, 22.098], [7.069, 2.165, 21.612], [6.995, 7.505, 19.474], [3.564, 7.42, 21.614], [1.923, 8.716, 19.389], [5.318, 6.004, 22.094], [8.276, 10.279, 16.118], [5.319, 7.37, 23.568], [2.877, 6.6, 17.63], [10.567, 10.14, 21.806], [5.318, 4.563, 23.621], [5.824, 10.079, 16.219], [7.068, 10.138, 21.806], [7.15, 2.414, 19.523], [8.844, 1.022, 19.934], [10.49, 8.922, 17.729], [1.817, 2.123, 23.573], [8.906, 8.825, 19.771], [8.805, 10.196, 18.244], [3.567, 3.417, 23.198], [7.365, 3.644, 17.68], [8.816, 9.814, 23.623], [1.814, 9.815, 23.624], [1.812, 1.016, 19.859], [2.191, 9.392, 16.416], [3.544, 7.288, 19.481], [3.566, 8.668, 23.2], [5.318, 9.812, 23.622], [1.818, 4.565, 23.626], [7.275, 6.36, 17.918], [8.818, 2.122, 23.572], [7.109, 9.013, 18.159], [5.317, 2.121, 23.567], [3.568, 4.89, 21.809], [10.567, 2.168, 21.616], [7.068, 8.666, 23.196], [10.566, 8.666, 23.196], [10.519, 1.019, 17.914], [10.482, 3.742, 17.956], [9.135, 5.26, 16.205], [10.215, 4.799, 14.224], [10.312, 5.631, 15.461], [7.659, 7.588, 15.606], [5.97, 3.576, 17.419], [6.832, 1.133, 14.747], [5.284, 6.283, 19.967], [9.489, 3.705, 12.023], [1.169, 5.374, 16.057], [2.982, 6.44, 11.171], [4.142, 1.177, 15.085], [8.874, 2.572, 15.6], [5.345, 3.284, 18.675], [3.964, 7.541, 14.474], [7.001, 10.688, 15.68], [3.439, 4.698, 14.881]]}, "run_times": ["melt and quench of 2 cells with the learned potential PET-MAD, 64 runs (162 atoms): 3,363 to 5,382 s each on 4 vCPUs (AMD EPYC).", "r²SCAN relaxation, 128 runs (162 atoms): 277 to 1,927 s each on 16 vCPUs (AMD EPYC, Intel Xeon).", "HSE06 single point, 4 runs (162 atoms): 402 to 919 s each on 16 vCPUs (AMD EPYC, Intel Xeon)."]}